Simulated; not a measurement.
{"formula": "Sr5Zn2Ga", "space_group": "I4/mcm", "property": "magnetic ground state among collinear orders", "method": {"name": "r²SCAN", "program": "dft", "known_error": "On metals with no moment on V to Ni or in an f shell in our tests, it told rightly whether a magnet has a net moment or is an antiferromagnet in 4 of 7, gave moments to 7 of 18 that have no magnetic order, and made weak magnets' moments several times too large. Its competing phases and elements may have used any of our builds. Put on one zero, their energies agreed within 0.13 meV per atom in nine of ten, but about one magnetic run in fifty ended in another state."}, "notes": ["The moments are spins alone, and a site's is that within a sphere whose radius is about 0.4 of its atom's shortest bond.", "The polarisation is averaged over about 0.1 eV.", "r²SCAN can give a metal moments that are too large, or that the real one lacks, and can choose the wrong order."], "caution": "Some of these results are doubtful; see the notes after them.", "values": {"magnetic_order": "ferromagnetic", "kind_of_order_is_decided_in_this_method": false, "net_moment_μB_per_formula_unit": 0.34, "magnetisation_T": 0.014, "site_moments_μB": {"Ga": -0.12}, "spin_polarisation_at_fermi_level_percent": 33, "list_of_orders": [{"order": "parallel spins", "energy_meV_per_magnetic_atom": 0}, {"order": "no moments", "energy_meV_per_magnetic_atom": 26}]}, "structure": {"cell": {"a": 8.158, "c": 17.078}, "sites": [["Sr", "4c", 0, 0, 0], ["Sr", "16l", 0.1819, 0.6819, 0.1488], ["Zn", "8h", 0.3954, 0.8954, 0], ["Ga", "4a", 0, 0, 0.25]], "relaxed_in": "r²SCAN", "starting_structure": "a calculated one from the Alexandria database"}, "ground_state": {"method": "r²SCAN", "program": "dft", "energy_above_hull_meV_per_atom": 6}, "notes_on_the_results": {"notes": ["By their coarse meshes of k-points, the list's energies can be several meV off.", "The magnetic order is undecided, since no order with opposed spins was tried. The values are for parallel spins.", "This is the lowest state found from two collinear starts. The list's distances and energies, per Ga, are from rougher runs with fewer k-points, on the structure relaxed from parallel spins. With the two compared states relaxed and with the full k-points, the best other state lies 23 meV per Ga higher."]}}